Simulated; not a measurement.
{"material": "amorphous Al₀.₉Ba₀.₁O₁.₀₅N₀.₂₆ on 4H-SiC", "family": "amorphous insulators on GaN and silicon carbide", "design": {"channel": "4H-SiC", "host": "Al", "guest": "Ba", "share": 0.1, "nitrogen": 0.2}, "what": "one periodic stack of amorphous Al₀.₉Ba₀.₁O₁.₀₅N₀.₂₆ and 4H-SiC(0001), with two interfaces", "formula": "Al45Ba5C120H24N15O62Si120", "method": "Quenched from the melt with the learned potential PET-MAD, and partly relaxed in r²SCAN with the channel's inner planes held. The barriers use this stack's line-up, HSE06 edges for the channel, and dielectric-dependent PBE0 edges for the vibrating glass. The channel is two mirrored halves, whose backs are capped with hydrogen and face each other across a gap.", "check_against_measurements": {"summary": "Barriers for holes were compared with 18 photoemission values from three groups, mostly of simple oxides on GaN. A change of insulator within one group's values was 0.63 eV off, against 1.03 eV for predicting no change, but among the metal oxides alone it was hardly better than predicting no change. Barriers for electrons failed the same check (1.6 eV off, no better than no change), and oxynitrides, the interface's own dipole and the other properties are unchecked.", "properties": {"barrier for holes": {"bar": "missed, with an error in a change of 0.63 eV, where 0.5 was allowed and predicting no change gives 1.03", "least_change_taken_as_resolved": "0.65 eV"}}, "failed": {"barrier for electrons": "an error in a change of 1.63 eV, against a bar of 0.50 and 1.60 for predicting no change"}}, "known_limit": "Against 12 measured cases on GaN and SiC, ten of this method's conduction edges were within about 0.8 eV, as often high as low. MgO's was about 3 eV too low, and that of an oxide of Al and Ti 1.5 eV too high. So a change in the barrier for electrons between insulators was no better than predicting none.", "caveats": ["By our own rule, a cell is partly crystallised if its cations' strongest Bragg peak is over half a perfect crystal's. Glassy ones have 0.15 to 0.4 of it, and some lie between.", "The hybrid's gaps of these glasses can miss those of real films by about 2 eV either way. Silica's is 9.9 eV against a measured 8.9 (Afanas'ev and Stesmans, 2000), and MgO's barriers on GaN are 2.3 eV for holes and 0.1 for electrons, against a measured 1.2 and 2.8 (Supardan and colleagues, 2019)."], "against_photoemission": "This very pair wasn't compared. In the check's Al₂O₃ on 4H-SiC, the insulator's conduction edge over the channel's valence edge is 0.82 eV below one group's measured value, and the barrier for holes is 0.71 eV above one group's measured value. Nitrogen moves the valence edge, and this design may miss by another amount.", "quench_ps": 13.8, "partly_crystallised": false, "strongest_bragg_peak_of_the_cations": 0.231, "barriers_ev": {"electrons": 0.77, "holes": 1.518}, "r2scan_gap_at_one_k_point_ev": 2.432, "largest_force_left_ev_angstrom": 0.032, "structure_from_learned_potential": {"lattice_angstrom": [[9.228, 5.328, 0.0], [-9.228, 5.328, 0.0], [0.0, 0.0, 46.666]], "sites_fractional": [["Si", 0.0035, 0.5117, 0.5887], ["Si", 0.1696, 0.8397, 0.5842], ["Si", 0.9996, 0.9979, 0.5864], ["Si", 0.1674, 0.3324, 0.5887], ["Si", 0.3348, 0.6681, 0.5874], ["Si", 0.3314, 0.165, 0.5877], ["Si", 0.5043, 0.5016, 0.587], ["Si", 0.6667, 0.8355, 0.5876], ["Si", 0.4982, 0.0045, 0.5872], ["Si", 0.6709, 0.3324, 0.588], ["Si", 0.832, 0.67, 0.589], ["Si", 0.834, 0.1646, 0.5881], ["C", 0.1703, 0.6705, 0.5737], ["C", 0.3348, 0.0039, 0.5722], ["C", 0.1664, 0.1685, 0.574], ["C", 0.3333, 0.4993, 0.5743], ["C", 0.5002, 0.8358, 0.5748], ["C", 0.5016, 0.3325, 0.575], ["C", 0.6676, 0.6699, 0.5742], ["C", 0.8333, 0.9995, 0.5737], ["C", 0.669, 0.1662, 0.5737], ["C", 0.8343, 0.5033, 0.5748], ["C", 0.9989, 0.8323, 0.5726], ["C", 0.0015, 0.3382, 0.5767], ["Si", 0.1671, 0.6668, 0.5331], ["Si", 0.3338, 0.0011, 0.5326], ["Si", 0.1668, 0.1674, 0.5334], ["Si", 0.3329, 0.4994, 0.5335], ["Si", 0.5001, 0.8338, 0.5336], ["Si", 0.5002, 0.3329, 0.5338], ["Si", 0.6673, 0.6675, 0.5335], ["Si", 0.8329, 0.9996, 0.5333], ["Si", 0.6671, 0.1665, 0.5334], ["Si", 0.8335, 0.5007, 0.5339], ["Si", 0.9992, 0.8328, 0.5329], ["Si", 0.0002, 0.3344, 0.5342], ["C", 0.1667, 0.5, 0.5199], ["C", 0.3333, 0.8333, 0.5199], ["C", 0.1667, 1.0, 0.5199], ["C", 0.3333, 0.3333, 0.5199], ["C", 0.5, 0.6667, 0.5199], ["C", 0.5, 0.1667, 0.5199], ["C", 0.6667, 0.5, 0.5199], ["C", 0.8333, 0.8333, 0.5199], ["C", 0.6667, 1.0, 0.5199], ["C", 0.8333, 0.3333, 0.5199], ["C", 0.0, 0.6667, 0.5199], ["C", 0.0, 0.1667, 0.5199], ["Si", 0.1667, 0.5, 0.4793], ["Si", 0.3333, 0.8333, 0.4793], ["Si", 0.1667, 1.0, 0.4793], ["Si", 0.3333, 0.3333, 0.4793], ["Si", 0.5, 0.6667, 0.4793], ["Si", 0.5, 0.1667, 0.4793], ["Si", 0.6667, 0.5, 0.4793], ["Si", 0.8333, 0.8333, 0.4793], ["Si", 0.6667, 1.0, 0.4793], ["Si", 0.8333, 0.3333, 0.4793], ["Si", 0.0, 0.6667, 0.4793], ["Si", 0.0, 0.1667, 0.4793], ["C", 0.1667, 0.6667, 0.4658], ["C", 0.3333, 0.0, 0.4658], ["C", 0.1667, 0.1667, 0.4658], ["C", 0.3333, 0.5, 0.4658], ["C", 0.5, 0.8333, 0.4658], ["C", 0.5, 0.3333, 0.4658], ["C", 0.6667, 0.6667, 0.4658], ["C", 0.8333, 0.0, 0.4658], ["C", 0.6667, 0.1667, 0.4658], ["C", 0.8333, 0.5, 0.4658], ["C", 0.0, 0.8333, 0.4658], ["C", 0.0, 0.3333, 0.4658], ["Si", 0.1667, 0.6667, 0.4254], ["Si", 0.3333, 0.0, 0.4254], ["Si", 0.1667, 0.1667, 0.4254], ["Si", 0.3333, 0.5, 0.4254], ["Si", 0.5, 0.8333, 0.4254], ["Si", 0.5, 0.3333, 0.4254], ["Si", 0.6667, 0.6667, 0.4254], ["Si", 0.8333, 0.0, 0.4254], ["Si", 0.6667, 0.1667, 0.4254], ["Si", 0.8333, 0.5, 0.4254], ["Si", 0.0, 0.8333, 0.4254], ["Si", 0.0, 0.3333, 0.4254], ["C", 1.0, 0.5, 0.412], ["C", 0.1667, 0.8333, 0.412], ["C", 0.0, 0.0, 0.412], ["C", 0.1667, 0.3333, 0.412], ["C", 0.3333, 0.6667, 0.412], ["C", 0.3333, 0.1667, 0.412], ["C", 0.5, 0.5, 0.412], ["C", 0.6667, 0.8333, 0.412], ["C", 0.5, 1.0, 0.412], ["C", 0.6667, 0.3333, 0.412], ["C", 0.8333, 0.6667, 0.412], ["C", 0.8333, 0.1667, 0.412], ["Si", 1.0, 0.5, 0.3714], ["Si", 0.1667, 0.8333, 0.3714], ["Si", 0.0, 0.0, 0.3714], ["Si", 0.1667, 0.3333, 0.3714], ["Si", 0.3333, 0.6667, 0.3714], ["Si", 0.3333, 0.1667, 0.3714], ["Si", 0.5, 0.5, 0.3714], ["Si", 0.6667, 0.8333, 0.3714], ["Si", 0.5, 1.0, 0.3714], ["Si", 0.6667, 0.3333, 0.3714], ["Si", 0.8333, 0.6667, 0.3714], ["Si", 0.8333, 0.1667, 0.3714], ["C", 0.1667, 0.6667, 0.3579], ["C", 0.3333, 0.0, 0.3579], ["C", 0.1667, 0.1667, 0.3579], ["C", 0.3333, 0.5, 0.3579], ["C", 0.5, 0.8333, 0.3579], ["C", 0.5, 0.3333, 0.3579], ["C", 0.6667, 0.6667, 0.3579], ["C", 0.8333, 0.0, 0.3579], ["C", 0.6667, 0.1667, 0.3579], ["C", 0.8333, 0.5, 0.3579], ["C", 0.0, 0.8333, 0.3579], ["C", 0.0, 0.3333, 0.3579], ["H", 0.1667, 0.6667, 0.335], ["H", 0.3333, 0.0, 0.335], ["H", 0.1667, 0.1667, 0.335], ["H", 0.3333, 0.5, 0.335], ["H", 0.5, 0.8333, 0.335], ["H", 0.5, 0.3333, 0.335], ["H", 0.6667, 0.6667, 0.335], ["H", 0.8333, 0.0, 0.335], ["H", 0.6667, 0.1667, 0.335], ["H", 0.8333, 0.5, 0.335], ["H", 0.0, 0.8333, 0.335], ["H", 0.0, 0.3333, 0.335], ["Si", 0.9966, 0.5008, 0.9989], ["Si", 0.1665, 0.8364, 0.0001], ["Si", 0.0048, 0.0045, 0.0001], ["Si", 0.1666, 0.3377, 0.0002], ["Si", 0.3342, 0.6713, 0.0013], ["Si", 0.3356, 0.1736, 0.9986], ["Si", 0.5013, 0.506, 0.0011], ["Si", 0.6688, 0.8403, 0.0019], ["Si", 0.4995, 0.0024, 0.9984], ["Si", 0.667, 0.3372, 0.0009], ["Si", 0.8338, 0.6709, 0.9993], ["Si", 0.8347, 0.1733, 0.9986], ["C", 0.1657, 0.6691, 0.0127], ["C", 0.3331, 0.004, 0.0121], ["C", 0.1693, 0.1719, 0.0131], ["C", 0.3338, 0.5044, 0.0139], ["C", 0.5002, 0.8368, 0.0141], ["C", 0.5006, 0.3378, 0.0136], ["C", 0.6678, 0.6717, 0.0139], ["C", 0.837, 0.0062, 0.013], ["C", 0.6654, 0.1689, 0.0132], ["C", 0.833, 0.5036, 0.0135], ["C", 0.0016, 0.8359, 0.0136], ["C", 0.0005, 0.337, 0.0133], ["Si", 0.1661, 0.6669, 0.0538], ["Si", 0.3335, 0.001, 0.0533], ["Si", 0.1672, 0.1675, 0.0537], ["Si", 0.3334, 0.5008, 0.0543], ["Si", 0.5, 0.834, 0.0543], ["Si", 0.5001, 0.3338, 0.054], ["Si", 0.667, 0.6674, 0.0542], ["Si", 0.8343, 0.0015, 0.0538], ["Si", 0.6664, 0.1669, 0.0536], ["Si", 0.8333, 0.5005, 0.0538], ["Si", 0.0004, 0.8335, 0.0539], ["Si", 0.9996, 0.3337, 0.0537], ["C", 0.1667, 0.5, 0.0673], ["C", 0.3333, 0.8333, 0.0673], ["C", 0.1667, 1.0, 0.0673], ["C", 0.3333, 0.3333, 0.0673], ["C", 0.5, 0.6667, 0.0673], ["C", 0.5, 0.1667, 0.0673], ["C", 0.6667, 0.5, 0.0673], ["C", 0.8333, 0.8333, 0.0673], ["C", 0.6667, 1.0, 0.0673], ["C", 0.8333, 0.3333, 0.0673], ["C", 0.0, 0.6667, 0.0673], ["C", 0.0, 0.1667, 0.0673], ["Si", 0.1667, 0.5, 0.1079], ["Si", 0.3333, 0.8333, 0.1079], ["Si", 0.1667, 1.0, 0.1079], ["Si", 0.3333, 0.3333, 0.1079], ["Si", 0.5, 0.6667, 0.1079], ["Si", 0.5, 0.1667, 0.1079], ["Si", 0.6667, 0.5, 0.1079], ["Si", 0.8333, 0.8333, 0.1079], ["Si", 0.6667, 1.0, 0.1079], ["Si", 0.8333, 0.3333, 0.1079], ["Si", 0.0, 0.6667, 0.1079], ["Si", 0.0, 0.1667, 0.1079], ["C", 0.1667, 0.6667, 0.1214], ["C", 0.3333, 0.0, 0.1214], ["C", 0.1667, 0.1667, 0.1214], ["C", 0.3333, 0.5, 0.1214], ["C", 0.5, 0.8333, 0.1214], ["C", 0.5, 0.3333, 0.1214], ["C", 0.6667, 0.6667, 0.1214], ["C", 0.8333, 0.0, 0.1214], ["C", 0.6667, 0.1667, 0.1214], ["C", 0.8333, 0.5, 0.1214], ["C", 0.0, 0.8333, 0.1214], ["C", 0.0, 0.3333, 0.1214], ["Si", 0.1667, 0.6667, 0.1619], ["Si", 0.3333, 0.0, 0.1619], ["Si", 0.1667, 0.1667, 0.1619], ["Si", 0.3333, 0.5, 0.1619], ["Si", 0.5, 0.8333, 0.1619], ["Si", 0.5, 0.3333, 0.1619], ["Si", 0.6667, 0.6667, 0.1619], ["Si", 0.8333, 0.0, 0.1619], ["Si", 0.6667, 0.1667, 0.1619], ["Si", 0.8333, 0.5, 0.1619], ["Si", 0.0, 0.8333, 0.1619], ["Si", 0.0, 0.3333, 0.1619], ["C", 1.0, 0.5, 0.1752], ["C", 0.1667, 0.8333, 0.1752], ["C", 0.0, 0.0, 0.1752], ["C", 0.1667, 0.3333, 0.1752], ["C", 0.3333, 0.6667, 0.1752], ["C", 0.3333, 0.1667, 0.1752], ["C", 0.5, 0.5, 0.1752], ["C", 0.6667, 0.8333, 0.1752], ["C", 0.5, 1.0, 0.1752], ["C", 0.6667, 0.3333, 0.1752], ["C", 0.8333, 0.6667, 0.1752], ["C", 0.8333, 0.1667, 0.1752], ["Si", 1.0, 0.5, 0.2158], ["Si", 0.1667, 0.8333, 0.2158], ["Si", 0.0, 0.0, 0.2158], ["Si", 0.1667, 0.3333, 0.2158], ["Si", 0.3333, 0.6667, 0.2158], ["Si", 0.3333, 0.1667, 0.2158], ["Si", 0.5, 0.5, 0.2158], ["Si", 0.6667, 0.8333, 0.2158], ["Si", 0.5, 1.0, 0.2158], ["Si", 0.6667, 0.3333, 0.2158], ["Si", 0.8333, 0.6667, 0.2158], ["Si", 0.8333, 0.1667, 0.2158], ["C", 0.1667, 0.6667, 0.2293], ["C", 0.3333, 0.0, 0.2293], ["C", 0.1667, 0.1667, 0.2293], ["C", 0.3333, 0.5, 0.2293], ["C", 0.5, 0.8333, 0.2293], ["C", 0.5, 0.3333, 0.2293], ["C", 0.6667, 0.6667, 0.2293], ["C", 0.8333, 0.0, 0.2293], ["C", 0.6667, 0.1667, 0.2293], ["C", 0.8333, 0.5, 0.2293], ["C", 0.0, 0.8333, 0.2293], ["C", 0.0, 0.3333, 0.2293], ["H", 0.1667, 0.6667, 0.2523], ["H", 0.3333, 0.0, 0.2523], ["H", 0.1667, 0.1667, 0.2523], ["H", 0.3333, 0.5, 0.2523], ["H", 0.5, 0.8333, 0.2523], ["H", 0.5, 0.3333, 0.2523], ["H", 0.6667, 0.6667, 0.2523], ["H", 0.8333, 0.0, 0.2523], ["H", 0.6667, 0.1667, 0.2523], ["H", 0.8333, 0.5, 0.2523], ["H", 0.0, 0.8333, 0.2523], ["H", 0.0, 0.3333, 0.2523], ["Al", 0.1537, 0.0006, 0.6395], ["O", 0.6069, 0.1915, 0.7245], ["Al", 0.0005, 0.8389, 0.9488], ["O", 0.4026, 0.4087, 0.787], ["Al", 0.2207, 0.4589, 0.7035], ["O", 0.2746, 0.1681, 0.7605], ["O", 0.2585, 0.8403, 0.7915], ["O", 0.7485, 0.1868, 0.854], ["O", 0.5416, 0.8866, 0.8665], ["O", 0.8475, 0.6322, 0.8774], ["O", 0.7589, 0.832, 0.8649], ["O", 0.0061, 0.9927, 0.6209], ["Al", 0.7914, 0.5123, 0.7955], ["O", 0.5059, 0.0975, 0.892], ["O", 0.0434, 0.9886, 0.719], ["Al", 0.6391, 0.8446, 0.891], ["Al", 0.3783, 0.3678, 0.7496], ["Al", 0.9294, 0.6604, 0.8412], ["O", 0.1864, 0.3448, 0.6257], ["Al", 0.6701, 0.0073, 0.9494], ["N", 0.5051, 0.2747, 0.6707], ["O", 0.011, 0.431, 0.7452], ["O", 0.5898, 0.7743, 0.8166], ["O", 0.8322, 0.0405, 0.8178], ["O", 0.7576, 0.7679, 0.7324], ["Al", 0.6692, 0.6865, 0.9506], ["O", 0.0159, 0.5513, 0.6238], ["Al", 0.3273, 0.8299, 0.9469], ["O", 0.3023, 0.9127, 0.8511], ["O", 0.6646, 0.3434, 0.9644], ["O", 0.5693, 0.8678, 0.7111], ["N", 0.4021, 0.1454, 0.8201], ["Al", 0.7917, 0.4434, 0.8796], ["Al", 0.5098, 0.4426, 0.6828], ["O", 0.1642, 0.8314, 0.963], ["O", 0.8359, 0.4729, 0.7062], ["Al", 0.6537, 0.0657, 0.7063], ["N", 0.0645, 0.269, 0.6955], ["O", 0.9771, 0.4883, 0.9645], ["N", 0.8139, 0.9256, 0.673], ["Al", 0.1851, 0.2788, 0.6636], ["O", 0.9785, 0.6237, 0.803], ["O", 0.2723, 0.1432, 0.8762], ["O", 0.3136, 0.1416, 0.6224], ["Al", 0.0051, 0.1644, 0.8061], ["O", 0.5063, 0.5488, 0.861], ["N", 0.3411, 0.4585, 0.6738], ["Al", 0.8837, 0.7255, 0.745], ["O", 0.7753, 0.5352, 0.7586], ["O", 0.3279, 0.6679, 0.9646], ["N", 0.6397, 0.0853, 0.668], ["Al", 0.3977, 0.9117, 0.881], ["O", 0.1825, 0.3549, 0.9653], ["Al", 0.686, 0.3929, 0.7289], ["O", 0.7033, 0.0101, 0.9112], ["O", 0.0247, 0.001, 0.9654], ["Al", 0.0094, 0.7059, 0.6374], ["O", 0.336, 0.656, 0.623], ["Al", 0.7345, 0.0086, 0.6475], ["Al", 0.6975, 0.1596, 0.8917], ["Al", 0.9806, 0.2557, 0.7362], ["O", 0.5002, 0.3645, 0.9111], ["O", 0.0352, 0.3357, 0.818], ["Ba", 0.7028, 0.932, 0.7677], ["O", 0.1534, 0.1386, 0.8183], ["Al", 0.5989, 0.2121, 0.83], ["Ba", 0.2338, 0.5461, 0.7874], ["Al", 0.6846, 0.7971, 0.7012], ["O", 0.6694, 0.8454, 0.9656], ["O", 0.748, 0.3375, 0.808], ["N", 0.8379, 0.682, 0.6259], ["O", 0.6772, 0.3166, 0.6224], ["Al", 0.8868, 0.3344, 0.8322], ["O", 0.1388, 0.1, 0.6686], ["Al", 0.5094, 0.3477, 0.949], ["Ba", 0.3652, 0.8203, 0.6689], ["Al", 0.0133, 0.555, 0.72], ["O", 0.3541, 0.1976, 0.9636], ["O", 0.0831, 0.8282, 0.6676], ["O", 0.977, 0.879, 0.9135], ["Al", 0.0852, 0.0527, 0.7553], ["O", 0.1662, 0.849, 0.6198], ["Ba", 0.8828, 0.3579, 0.6625], ["Al", 0.3556, 0.5133, 0.6364], ["O", 0.4867, 0.0135, 0.6218], ["Al", 0.3212, 0.2276, 0.7981], ["O", 0.8383, 0.15, 0.623], ["O", 0.1545, 0.58, 0.6966], ["Al", 0.4524, 0.1858, 0.7055], ["N", 0.5027, 0.5139, 0.9633], ["O", 0.5654, 0.0266, 0.8154], ["O", 0.7539, 0.6122, 0.8222], ["Al", 0.5519, 0.1747, 0.6453], ["O", 0.5046, 0.5137, 0.6219], ["N", 0.0042, 0.1575, 0.7665], ["Al", 0.6377, 0.6712, 0.8381], ["O", 0.2897, 0.4592, 0.7375], ["O", 0.3144, 0.0013, 0.7051], ["Al", 0.8297, 0.3426, 0.9468], ["Al", 0.6602, 0.9487, 0.8334], ["O", 0.0351, 0.7324, 0.7261], ["O", 0.6699, 0.8417, 0.6242], ["Al", 0.4596, 0.233, 0.883], ["Al", 0.3289, 0.5098, 0.9498], ["O", 0.3217, 0.4784, 0.9137], ["Al", 0.3794, 0.9618, 0.8158], ["N", 0.5059, 0.3771, 0.7224], ["N", 0.8231, 0.1761, 0.9622], ["N", 0.4939, 0.9788, 0.9621], ["Al", 0.8249, 0.7642, 0.8936], ["O", 0.0553, 0.8542, 0.8334], ["O", 0.0012, 0.8674, 0.7711], ["N", 0.833, 0.6891, 0.963], ["O", 0.3234, 0.8086, 0.9109], ["N", 0.6429, 0.7, 0.9125], ["Al", 0.9797, 0.0653, 0.6919], ["Al", 0.7515, 0.7584, 0.6478], ["Al", 0.0849, 0.8109, 0.7971], ["Ba", 0.1073, 0.1761, 0.9195], ["O", 0.6369, 0.6419, 0.6773], ["O", 0.9261, 0.4906, 0.852], ["N", 0.797, 0.3351, 0.9089], ["Al", 0.2176, 0.0409, 0.844], ["Al", 0.1278, 0.8944, 0.7036], ["O", 0.8184, 0.1123, 0.7224], ["Al", 0.4865, 0.524, 0.8973], ["O", 0.6161, 0.3338, 0.8607]]}, "structure_after_r2scan": {"lattice_angstrom": [[9.228, 5.328, 0.0], [-9.228, 5.328, 0.0], [0.0, 0.0, 46.666]], "sites_fractional": [["Si", 0.002, 0.5082, 0.5886], ["Si", 0.1682, 0.8378, 0.5847], ["Si", 0.9984, 0.9975, 0.5853], ["Si", 0.1663, 0.3293, 0.5884], ["Si", 0.334, 0.6646, 0.5878], ["Si", 0.3323, 0.166, 0.5862], ["Si", 0.504, 0.5, 0.5868], ["Si", 0.6659, 0.8325, 0.5874], ["Si", 0.4967, 0.0016, 0.5874], ["Si", 0.6705, 0.3297, 0.5884], ["Si", 0.832, 0.6676, 0.5887], ["Si", 0.8323, 0.1612, 0.5881], ["C", 0.1699, 0.6691, 0.5742], ["C", 0.3335, 0.0014, 0.5723], ["C", 0.1657, 0.1674, 0.5731], ["C", 0.3325, 0.497, 0.5743], ["C", 0.4991, 0.8332, 0.575], ["C", 0.5029, 0.3325, 0.5746], ["C", 0.6672, 0.6678, 0.5739], ["C", 0.8316, 0.9973, 0.5733], ["C", 0.6677, 0.1637, 0.5738], ["C", 0.8334, 0.5004, 0.5747], ["C", 0.9988, 0.8311, 0.5725], ["C", 0.0004, 0.3354, 0.5768], ["Si", 0.1672, 0.6669, 0.5334], ["Si", 0.3335, 0.0003, 0.5326], ["Si", 0.1667, 0.1674, 0.5331], ["Si", 0.3328, 0.4989, 0.5336], ["Si", 0.4999, 0.8334, 0.5338], ["Si", 0.5008, 0.3331, 0.5337], ["Si", 0.6673, 0.6672, 0.5335], ["Si", 0.8324, 0.9992, 0.5331], ["Si", 0.6669, 0.1659, 0.5336], ["Si", 0.8332, 0.5, 0.534], ["Si", 0.9992, 0.8324, 0.5328], ["Si", 0.9999, 0.3338, 0.5343], ["C", 0.1667, 0.5, 0.5199], ["C", 0.3333, 0.8333, 0.5199], ["C", 0.1667, 1.0, 0.5199], ["C", 0.3333, 0.3333, 0.5199], ["C", 0.5, 0.6667, 0.5199], ["C", 0.5, 0.1667, 0.5199], ["C", 0.6667, 0.5, 0.5199], ["C", 0.8333, 0.8333, 0.5199], ["C", 0.6667, 1.0, 0.5199], ["C", 0.8333, 0.3333, 0.5199], ["C", 0.0, 0.6667, 0.5199], ["C", 0.0, 0.1667, 0.5199], ["Si", 0.1667, 0.5, 0.4793], ["Si", 0.3333, 0.8333, 0.4793], ["Si", 0.1667, 1.0, 0.4793], ["Si", 0.3333, 0.3333, 0.4793], ["Si", 0.5, 0.6667, 0.4793], ["Si", 0.5, 0.1667, 0.4793], ["Si", 0.6667, 0.5, 0.4793], ["Si", 0.8333, 0.8333, 0.4793], ["Si", 0.6667, 1.0, 0.4793], ["Si", 0.8333, 0.3333, 0.4793], ["Si", 0.0, 0.6667, 0.4793], ["Si", 0.0, 0.1667, 0.4793], ["C", 0.1667, 0.6667, 0.4658], ["C", 0.3333, 0.0, 0.4658], ["C", 0.1667, 0.1667, 0.4658], ["C", 0.3333, 0.5, 0.4658], ["C", 0.5, 0.8333, 0.4658], ["C", 0.5, 0.3333, 0.4658], ["C", 0.6667, 0.6667, 0.4658], ["C", 0.8333, 0.0, 0.4658], ["C", 0.6667, 0.1667, 0.4658], ["C", 0.8333, 0.5, 0.4658], ["C", 0.0, 0.8333, 0.4658], ["C", 0.0, 0.3333, 0.4658], ["Si", 0.1667, 0.6667, 0.4254], ["Si", 0.3333, 0.0, 0.4254], ["Si", 0.1667, 0.1667, 0.4254], ["Si", 0.3333, 0.5, 0.4254], ["Si", 0.5, 0.8333, 0.4254], ["Si", 0.5, 0.3333, 0.4254], ["Si", 0.6667, 0.6667, 0.4254], ["Si", 0.8333, 0.0, 0.4254], ["Si", 0.6667, 0.1667, 0.4254], ["Si", 0.8333, 0.5, 0.4254], ["Si", 0.0, 0.8333, 0.4254], ["Si", 0.0, 0.3333, 0.4254], ["C", 1.0, 0.5, 0.412], ["C", 0.1667, 0.8333, 0.412], ["C", 0.0, 0.0, 0.412], ["C", 0.1667, 0.3333, 0.412], ["C", 0.3333, 0.6667, 0.412], ["C", 0.3333, 0.1667, 0.412], ["C", 0.5, 0.5, 0.412], ["C", 0.6667, 0.8333, 0.412], ["C", 0.5, 1.0, 0.412], ["C", 0.6667, 0.3333, 0.412], ["C", 0.8333, 0.6667, 0.412], ["C", 0.8333, 0.1667, 0.412], ["Si", 1.0, 0.5, 0.3714], ["Si", 0.1667, 0.8333, 0.3714], ["Si", 0.0, 0.0, 0.3714], ["Si", 0.1667, 0.3333, 0.3714], ["Si", 0.3333, 0.6667, 0.3714], ["Si", 0.3333, 0.1667, 0.3714], ["Si", 0.5, 0.5, 0.3714], ["Si", 0.6667, 0.8333, 0.3714], ["Si", 0.5, 1.0, 0.3714], ["Si", 0.6667, 0.3333, 0.3714], ["Si", 0.8333, 0.6667, 0.3714], ["Si", 0.8333, 0.1667, 0.3714], ["C", 0.1667, 0.6667, 0.3579], ["C", 0.3333, 0.0, 0.3579], ["C", 0.1667, 0.1667, 0.3579], ["C", 0.3333, 0.5, 0.3579], ["C", 0.5, 0.8333, 0.3579], ["C", 0.5, 0.3333, 0.3579], ["C", 0.6667, 0.6667, 0.3579], ["C", 0.8333, 0.0, 0.3579], ["C", 0.6667, 0.1667, 0.3579], ["C", 0.8333, 0.5, 0.3579], ["C", 0.0, 0.8333, 0.3579], ["C", 0.0, 0.3333, 0.3579], ["H", 0.1667, 0.6667, 0.335], ["H", 0.3333, 0.0, 0.335], ["H", 0.1667, 0.1667, 0.335], ["H", 0.3333, 0.5, 0.335], ["H", 0.5, 0.8333, 0.335], ["H", 0.5, 0.3333, 0.335], ["H", 0.6667, 0.6667, 0.335], ["H", 0.8333, 0.0, 0.335], ["H", 0.6667, 0.1667, 0.335], ["H", 0.8333, 0.5, 0.335], ["H", 0.0, 0.8333, 0.335], ["H", 0.0, 0.3333, 0.335], ["Si", 0.9948, 0.4961, 0.9987], ["Si", 0.1656, 0.8328, 0.0001], ["Si", 0.0033, 0.0006, 0.9998], ["Si", 0.1648, 0.3335, 0.0001], ["Si", 0.3325, 0.6666, 0.0013], ["Si", 0.3333, 0.1688, 0.9988], ["Si", 0.4997, 0.5012, 0.0011], ["Si", 0.667, 0.8353, 0.0018], ["Si", 0.498, 0.9981, 0.9982], ["Si", 0.6662, 0.3334, 0.0009], ["Si", 0.8332, 0.667, 0.9993], ["Si", 0.833, 0.1682, 0.9985], ["C", 0.1644, 0.6653, 0.0125], ["C", 0.3322, 0.0005, 0.0121], ["C", 0.1674, 0.1681, 0.013], ["C", 0.3325, 0.5004, 0.0138], ["C", 0.499, 0.833, 0.014], ["C", 0.4996, 0.3338, 0.0135], ["C", 0.6665, 0.6676, 0.0138], ["C", 0.8355, 0.0016, 0.0129], ["C", 0.6644, 0.1656, 0.0131], ["C", 0.8321, 0.5003, 0.0135], ["C", 0.0008, 0.8327, 0.0135], ["C", 0.9992, 0.3331, 0.0132], ["Si", 0.1657, 0.6661, 0.0537], ["Si", 0.3333, 0.0004, 0.0533], ["Si", 0.1667, 0.1668, 0.0537], ["Si", 0.3332, 0.5002, 0.0542], ["Si", 0.4998, 0.8334, 0.0542], ["Si", 0.4999, 0.3331, 0.054], ["Si", 0.6667, 0.6667, 0.0542], ["Si", 0.8342, 0.0008, 0.0537], ["Si", 0.666, 0.1662, 0.0535], ["Si", 0.8332, 0.5, 0.0538], ["Si", 0.0003, 0.833, 0.0539], ["Si", 0.9994, 0.3329, 0.0536], ["C", 0.1667, 0.5, 0.0673], ["C", 0.3333, 0.8333, 0.0673], ["C", 0.1667, 1.0, 0.0673], ["C", 0.3333, 0.3333, 0.0673], ["C", 0.5, 0.6667, 0.0673], ["C", 0.5, 0.1667, 0.0673], ["C", 0.6667, 0.5, 0.0673], ["C", 0.8333, 0.8333, 0.0673], ["C", 0.6667, 1.0, 0.0673], ["C", 0.8333, 0.3333, 0.0673], ["C", 0.0, 0.6667, 0.0673], ["C", 0.0, 0.1667, 0.0673], ["Si", 0.1667, 0.5, 0.1079], ["Si", 0.3333, 0.8333, 0.1079], ["Si", 0.1667, 1.0, 0.1079], ["Si", 0.3333, 0.3333, 0.1079], ["Si", 0.5, 0.6667, 0.1079], ["Si", 0.5, 0.1667, 0.1079], ["Si", 0.6667, 0.5, 0.1079], ["Si", 0.8333, 0.8333, 0.1079], ["Si", 0.6667, 1.0, 0.1079], ["Si", 0.8333, 0.3333, 0.1079], ["Si", 0.0, 0.6667, 0.1079], ["Si", 0.0, 0.1667, 0.1079], ["C", 0.1667, 0.6667, 0.1214], ["C", 0.3333, 0.0, 0.1214], ["C", 0.1667, 0.1667, 0.1214], ["C", 0.3333, 0.5, 0.1214], ["C", 0.5, 0.8333, 0.1214], ["C", 0.5, 0.3333, 0.1214], ["C", 0.6667, 0.6667, 0.1214], ["C", 0.8333, 0.0, 0.1214], ["C", 0.6667, 0.1667, 0.1214], ["C", 0.8333, 0.5, 0.1214], ["C", 0.0, 0.8333, 0.1214], ["C", 0.0, 0.3333, 0.1214], ["Si", 0.1667, 0.6667, 0.1619], ["Si", 0.3333, 0.0, 0.1619], ["Si", 0.1667, 0.1667, 0.1619], ["Si", 0.3333, 0.5, 0.1619], ["Si", 0.5, 0.8333, 0.1619], ["Si", 0.5, 0.3333, 0.1619], ["Si", 0.6667, 0.6667, 0.1619], ["Si", 0.8333, 0.0, 0.1619], ["Si", 0.6667, 0.1667, 0.1619], ["Si", 0.8333, 0.5, 0.1619], ["Si", 0.0, 0.8333, 0.1619], ["Si", 0.0, 0.3333, 0.1619], ["C", 1.0, 0.5, 0.1752], ["C", 0.1667, 0.8333, 0.1752], ["C", 0.0, 0.0, 0.1752], ["C", 0.1667, 0.3333, 0.1752], ["C", 0.3333, 0.6667, 0.1752], ["C", 0.3333, 0.1667, 0.1752], ["C", 0.5, 0.5, 0.1752], ["C", 0.6667, 0.8333, 0.1752], ["C", 0.5, 1.0, 0.1752], ["C", 0.6667, 0.3333, 0.1752], ["C", 0.8333, 0.6667, 0.1752], ["C", 0.8333, 0.1667, 0.1752], ["Si", 1.0, 0.5, 0.2158], ["Si", 0.1667, 0.8333, 0.2158], ["Si", 0.0, 0.0, 0.2158], ["Si", 0.1667, 0.3333, 0.2158], ["Si", 0.3333, 0.6667, 0.2158], ["Si", 0.3333, 0.1667, 0.2158], ["Si", 0.5, 0.5, 0.2158], ["Si", 0.6667, 0.8333, 0.2158], ["Si", 0.5, 1.0, 0.2158], ["Si", 0.6667, 0.3333, 0.2158], ["Si", 0.8333, 0.6667, 0.2158], ["Si", 0.8333, 0.1667, 0.2158], ["C", 0.1667, 0.6667, 0.2293], ["C", 0.3333, 0.0, 0.2293], ["C", 0.1667, 0.1667, 0.2293], ["C", 0.3333, 0.5, 0.2293], ["C", 0.5, 0.8333, 0.2293], ["C", 0.5, 0.3333, 0.2293], ["C", 0.6667, 0.6667, 0.2293], ["C", 0.8333, 0.0, 0.2293], ["C", 0.6667, 0.1667, 0.2293], ["C", 0.8333, 0.5, 0.2293], ["C", 0.0, 0.8333, 0.2293], ["C", 0.0, 0.3333, 0.2293], ["H", 0.1667, 0.6667, 0.2523], ["H", 0.3333, 0.0, 0.2523], ["H", 0.1667, 0.1667, 0.2523], ["H", 0.3333, 0.5, 0.2523], ["H", 0.5, 0.8333, 0.2523], ["H", 0.5, 0.3333, 0.2523], ["H", 0.6667, 0.6667, 0.2523], ["H", 0.8333, 0.0, 0.2523], ["H", 0.6667, 0.1667, 0.2523], ["H", 0.8333, 0.5, 0.2523], ["H", 0.0, 0.8333, 0.2523], ["H", 0.0, 0.3333, 0.2523], ["Al", 0.1582, 0.008, 0.6357], ["O", 0.6002, 0.1682, 0.7247], ["Al", 0.9987, 0.8319, 0.9488], ["O", 0.4001, 0.3838, 0.7875], ["Al", 0.2191, 0.4373, 0.7044], ["O", 0.271, 0.1434, 0.7609], ["O", 0.255, 0.8156, 0.7913], ["O", 0.7441, 0.1648, 0.8545], ["O", 0.5367, 0.8624, 0.8667], ["O", 0.8458, 0.614, 0.8774], ["O", 0.7546, 0.8118, 0.8646], ["O", 0.0059, 0.997, 0.6198], ["Al", 0.7856, 0.4866, 0.796], ["O", 0.5015, 0.0765, 0.8917], ["O", 0.0429, 0.9646, 0.7189], ["Al", 0.6386, 0.8283, 0.8913], ["Al", 0.3754, 0.3439, 0.7502], ["Al", 0.927, 0.6383, 0.8412], ["O", 0.1849, 0.3364, 0.6256], ["Al", 0.6674, 0.9978, 0.9494], ["N", 0.4943, 0.2523, 0.6708], ["O", 0.008, 0.4058, 0.746], ["O", 0.5845, 0.7482, 0.8164], ["O", 0.8271, 0.015, 0.818], ["O", 0.756, 0.7463, 0.7322], ["Al", 0.6679, 0.6778, 0.9508], ["O", 0.0146, 0.5456, 0.6236], ["Al", 0.3248, 0.8215, 0.9471], ["O", 0.2989, 0.8884, 0.8511], ["O", 0.6625, 0.3372, 0.9645], ["O", 0.5675, 0.8494, 0.7106], ["N", 0.3978, 0.1193, 0.8201], ["Al", 0.787, 0.4245, 0.8795], ["Al", 0.5054, 0.4226, 0.6832], ["O", 0.1632, 0.8263, 0.963], ["O", 0.8322, 0.4469, 0.7072], ["Al", 0.6523, 0.0479, 0.7064], ["N", 0.0649, 0.2458, 0.6959], ["O", 0.9732, 0.4799, 0.9643], ["N", 0.8126, 0.9081, 0.6728], ["Al", 0.1849, 0.2621, 0.6638], ["O", 0.9736, 0.5992, 0.8028], ["O", 0.2697, 0.1222, 0.8764], ["O", 0.315, 0.1487, 0.6207], ["Al", 0.0002, 0.138, 0.8064], ["O", 0.5052, 0.5254, 0.8613], ["N", 0.3385, 0.4416, 0.6739], ["Al", 0.8771, 0.6997, 0.746], ["O", 0.7672, 0.5098, 0.7591], ["O", 0.3259, 0.6606, 0.9647], ["N", 0.6435, 0.0745, 0.6681], ["Al", 0.3941, 0.89, 0.8812], ["O", 0.1806, 0.3492, 0.9652], ["Al", 0.6805, 0.3684, 0.7294], ["O", 0.6999, 0.9936, 0.9113], ["O", 0.0224, 0.9945, 0.965], ["Al", 0.0059, 0.6963, 0.6385], ["O", 0.334, 0.6471, 0.6233], ["Al", 0.7374, 0.9977, 0.6476], ["Al", 0.6933, 0.142, 0.892], ["Al", 0.9771, 0.2312, 0.7368], ["O", 0.4957, 0.3473, 0.9113], ["O", 0.0286, 0.3086, 0.8186], ["Ba", 0.6982, 0.9092, 0.768], ["O", 0.149, 0.1134, 0.8186], ["Al", 0.5934, 0.1867, 0.8305], ["Ba", 0.2246, 0.5183, 0.7877], ["Al", 0.6833, 0.7791, 0.7012], ["O", 0.6662, 0.8366, 0.9654], ["O", 0.7421, 0.3116, 0.8082], ["N", 0.8388, 0.6782, 0.6253], ["O", 0.6785, 0.3111, 0.6228], ["Al", 0.8809, 0.31, 0.8324], ["O", 0.1384, 0.0805, 0.6678], ["Al", 0.5061, 0.3385, 0.9494], ["Ba", 0.3592, 0.8051, 0.6694], ["Al", 0.0093, 0.5305, 0.7212], ["O", 0.3504, 0.19, 0.9637], ["O", 0.0704, 0.7771, 0.6716], ["O", 0.9756, 0.8666, 0.9131], ["Al", 0.0817, 0.0277, 0.7555], ["O", 0.1607, 0.8486, 0.6209], ["Ba", 0.8927, 0.3489, 0.6622], ["Al", 0.353, 0.5027, 0.6367], ["O", 0.4827, 0.0082, 0.622], ["Al", 0.3174, 0.2028, 0.7986], ["O", 0.8349, 0.1416, 0.6229], ["O", 0.1512, 0.5561, 0.6978], ["Al", 0.4456, 0.1627, 0.7056], ["N", 0.5006, 0.5061, 0.9633], ["O", 0.5622, 0.0017, 0.8158], ["O", 0.7505, 0.5885, 0.8225], ["Al", 0.5571, 0.1654, 0.6458], ["O", 0.5047, 0.5112, 0.6217], ["N", 0.0019, 0.1334, 0.7668], ["Al", 0.6337, 0.647, 0.8381], ["O", 0.2878, 0.4361, 0.7381], ["O", 0.3096, 0.9765, 0.7054], ["Al", 0.8262, 0.3326, 0.9468], ["Al", 0.6552, 0.9213, 0.8336], ["O", 0.0318, 0.7059, 0.7289], ["O", 0.6693, 0.834, 0.624], ["Al", 0.4563, 0.2138, 0.8835], ["Al", 0.3272, 0.5029, 0.9498], ["O", 0.3218, 0.4679, 0.9138], ["Al", 0.3762, 0.9361, 0.8158], ["N", 0.5019, 0.355, 0.7225], ["N", 0.8193, 0.1669, 0.9622], ["N", 0.4918, 0.9722, 0.9619], ["Al", 0.8248, 0.7478, 0.8933], ["O", 0.053, 0.8301, 0.8333], ["O", 0.9952, 0.8434, 0.7716], ["N", 0.832, 0.6831, 0.963], ["O", 0.3188, 0.7908, 0.9114], ["N", 0.6426, 0.6837, 0.9124], ["Al", 0.9814, 0.0423, 0.6917], ["Al", 0.7429, 0.7406, 0.6475], ["Al", 0.0816, 0.7864, 0.797], ["Ba", 0.1115, 0.1691, 0.9194], ["O", 0.6331, 0.6239, 0.6772], ["O", 0.9201, 0.4676, 0.8518], ["N", 0.7912, 0.3179, 0.9089], ["Al", 0.216, 0.0175, 0.8443], ["Al", 0.1228, 0.8625, 0.7051], ["O", 0.8135, 0.0923, 0.7234], ["Al", 0.4849, 0.5073, 0.8975], ["O", 0.6114, 0.3119, 0.8608]]}, "definitions": "The barrier for holes is the channel's valence edge less the insulator's, and that for electrons is the insulator's conduction edge less the channel's. By our own rule, the glass's valence edge passes over one filled level for every 20 anions, which in oxides usually puts it 0.2 to 0.7 eV under the highest, and with nitrogen can put it further. Its conduction edge passes over up to as many empty levels that are spread over fewer than ten atoms.", "run_times": ["r²SCAN and HSE06 on the channel's crystal (8 atoms): 8 s on 16 vCPUs (Intel Xeon).", "melt, quench and vibrations of the glass with PET-MAD, 6 runs (123 atoms): 1,304 to 2,643 s each on 4 vCPUs (AMD EPYC, Intel Xeon).", "r²SCAN relaxation of the glass in the DFT code, 6 runs (123 atoms): 203 to 426 s each on 16 vCPUs (AMD EPYC, Intel Xeon).", "levels of the glass in the DFT code, once with HSE06 and twice with dielectric-dependent PBE0, 6 runs (123 atoms): 145 to 244 s each on 16 vCPUs (AMD EPYC).", "melt and quench of the insulator on the channel with PET-MAD, 10 runs (295 atoms): 1,036 to 1,974 s each on 16 vCPUs (AMD EPYC, Intel Xeon).", "r²SCAN relaxation of the stack in the DFT code, 10 runs (391 atoms): 202 to 353 s each on 16 vCPUs (AMD EPYC, Intel Xeon)."]}